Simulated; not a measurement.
{"formula": "MgIn", "space_group": "P4/mmm", "property": "surface energy and work function", "of": {"face": "(0 0 1)", "termination": "half a plane of In, with Mg at 2.19 Å beneath it as cut"}, "method": {"name": "r²SCAN on a slab", "program": "dft", "known_error": "In our r²SCAN tests, work functions were 0.2 eV too low on average and up to 0.7 (37 faces of 16 crystals), and five elements' mean surface energies within 21% of measurement; compounds' are untested."}, "notes": ["The surface stress is rough: in our test on one face of a metal, it went from 0.8 to 1.9 N/m with the mesh and the thickness.", "The cut leaves half of one plane on each side, and a face that ends in a whole plane can have very different values.", "The cut breaks 38.6 Mg–In (3.16 Å) and 9.7 In–In (3.22 Å) bonds per nm², for the two new faces together.", "The slab is bare and stoichiometric. A learned potential (PET-OMat) chose its cut and starting positions, from which r²SCAN relaxed it. A reconstruction may have been missed, and no other thickness was tried."], "structure": {"cell": {"a": 3.218, "c": 4.38}, "sites": [["Mg", "1a", 0, 0, 0], ["In", "1d", 0.5, 0.5, 0.5]], "relaxed_in": "r²SCAN", "starting_structure": "a measured one from the Crystallography Open Database", "slab": {"atoms": 16, "thickness_A": 17.5, "surface_cell": {"a": 3.22, "b": 6.44, "gamma": 90.0}}}, "values": {"surface_energy_J_per_m2": 0.92, "work_function_eV": 4.31, "tensile_surface_stress_averaged_over_directions_N_per_m": 1.2, "outer_atoms_move_out_from_slab_middle_A": {"In": 0.03}}, "ground_state": {"method": "r²SCAN", "program": "dft", "energy_above_hull_meV_per_atom": 0, "magnetic_order": "none"}, "notes_on_the_results": {"notes": ["Another cut of this face gives 0.79 J/m², as the mean of its two sides."]}, "run_times": {"this_property": ["The learned potential PET-OMat, first guess at the structure, which DFT may not use (2 atoms): 7 s on 4 vCPUs (Intel Xeon).", "The learned potential PET-OMat, screening and relaxations of candidate slabs, 3 runs (at most 112 atoms): from 12 s (1 face) to 42 s (12 faces) on 16 vCPUs (Intel Xeon), summing to 68 s.", "r²SCAN relaxation in a fixed cell, 5 runs (cell with vacuum): from 11 s (12 atoms, 84 k-points, 4 steps) to 22 s (20 atoms, 60 k-points, 5 steps) on 16 vCPUs (AMD EPYC), summing to 85 s.", "r²SCAN relaxation in a fixed cell (8 atoms, 144 k-points, cell with vacuum, 4 steps): 24 s on 4 vCPUs (AMD EPYC).", "r²SCAN single point, 4 runs (cell with vacuum): from 11 s (12 atoms, 170 k-points) to 26 s (20 atoms, 119 k-points) on 16 vCPUs (AMD EPYC), summing to 73 s.", "r²SCAN single point, 7 runs: from 8 s (2 atoms, 4,335 k-points) to 44 s (10 atoms, 221 k-points, cell with vacuum) on 4 vCPUs (AMD EPYC), summing to 2.6 min.", "Together these used 73 vCPU-minutes.", "These runs were for 6 cuts of its faces together."]}}